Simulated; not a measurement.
{"series": "Adatoms on Al(111) with Ta in a quarter of its top layer", "what_changes": "the adatom", "about": "These values are gathered from the members' own records, and the series may have further members that aren't given here. A pair of members is compared in the methods that have both. The methods disagree on it if two put it in opposite orders, each by more than any stated margin, and it's otherwise too close to tell if one is within that margin. Signs are counted likewise. A percentage is null where the mean size is within the margin. Agreement between methods doesn't show that they're right.", "quantities": [{"quantity": "barrier for hopping, in the easiest direction, in eV", "methods_and_checks": ["Plane-wave PAW in the DFT code. Sites and paths were searched on a learned potential that was corrected to each member's first method, and were converged in every semilocal one, while any hybrid's values are single points. A barrier for hopping is the highest saddle on the lowest route that was found from the adatom's lowest site to a copy of it, less that site's energy. On flat faces, mostly of metals, r²SCAN+rVV10's barriers have a median error of 26% against 87 measurements, which misses our mark of 20%. No strained, capped, alloyed or partly covered metal was among them."], "members": [{"member": "Al", "r²SCAN+rVV10": 0.365, "PBEsol": 0.366, "RPBE": 0.301}, {"member": "Co", "note": "Its own record lists a doubt, and the adatom is only metastable on the surface. A rearranged structure has an adsorption energy of -4.43 eV in r²SCAN+rVV10.", "r²SCAN+rVV10": 0.273, "PBEsol": 0.833, "RPBE": 0.587}, {"member": "Cu", "note": "Its own record lists a doubt, and the adatom is only metastable on the surface. A rearranged structure has an adsorption energy of -3.27 eV in r²SCAN+rVV10.", "r²SCAN+rVV10": 0.274, "PBEsol": 0.29, "RPBE": 0.272}, {"member": "Mo", "r²SCAN+rVV10": 0.653, "PBEsol": 1.101, "RPBE": 1.128}, {"member": "W", "note": "Its own record lists a doubt, and the adatom is only metastable on the surface. A rearranged structure has an adsorption energy of -6.80 eV in r²SCAN+rVV10.", "r²SCAN+rVV10": 0.9, "PBEsol": 0.936, "RPBE": 0.943}], "agreement": {"margin": 0.02, "all methods": {"on_each_member's_sign": {"agree": 5, "disagree": 0}, "on_each_pair's_order": {"agree": 7, "disagree": 2, "too_close_to_tell": 1}}, "PBEsol against r²SCAN+rVV10": {"on_each_member's_sign": {"agree": 5, "disagree": 0}, "on_each_pair's_order": {"agree": 7, "disagree": 2, "too_close_to_tell": 1}, "mean_difference": 0.212, "mean_absolute_difference_as_percent_of_the_mean_size": 43.0, "mean_absolute_difference_in_changes_between_members_as_percent_of_their_mean_size": 94.9}, "RPBE against r²SCAN+rVV10": {"on_each_member's_sign": {"agree": 5, "disagree": 0}, "on_each_pair's_order": {"agree": 7, "disagree": 2, "too_close_to_tell": 1}, "mean_difference": 0.153, "mean_absolute_difference_as_percent_of_the_mean_size": 36.4, "mean_absolute_difference_in_changes_between_members_as_percent_of_their_mean_size": 85.4}}}, {"quantity": "barrier for exchange with a surface atom, in eV", "methods_and_checks": ["Plane-wave PAW in the DFT code. Sites and paths were searched on a learned potential that was corrected to each member's first method, and were converged in every semilocal one, while any hybrid's values are single points. In an exchange the adatom takes a surface atom's place, and that atom becomes the adatom. On flat faces, mostly of metals, r²SCAN+rVV10's barriers have a median error of 26% against 87 measurements, which misses our mark of 20%. No strained, capped, alloyed or partly covered metal was among them."], "members": [{"member": "Al", "r²SCAN+rVV10": 0.546, "PBEsol": 0.452, "RPBE": 0.386}, {"member": "Co", "note": "Its own record lists a doubt, and the adatom is only metastable on the surface. A rearranged structure has an adsorption energy of -4.43 eV in r²SCAN+rVV10.", "PBEsol": 0.736}, {"member": "Mo", "r²SCAN+rVV10": 1.087, "PBEsol": 1.193, "RPBE": 1.128}, {"member": "W", "note": "Its own record lists a doubt, and the adatom is only metastable on the surface. A rearranged structure has an adsorption energy of -6.80 eV in r²SCAN+rVV10.", "r²SCAN+rVV10": 1.041, "PBEsol": 1.133, "RPBE": 1.067}], "agreement": {"margin": 0.02, "all methods": {"on_each_member's_sign": {"agree": 3, "disagree": 0}, "on_each_pair's_order": {"agree": 3, "disagree": 0}}, "r²SCAN+rVV10 against PBEsol": {"on_each_member's_sign": {"agree": 3, "disagree": 0}, "on_each_pair's_order": {"agree": 3, "disagree": 0}, "mean_difference": -0.0347, "mean_absolute_difference_as_percent_of_the_mean_size": 10.5, "mean_absolute_difference_in_changes_between_members_as_percent_of_their_mean_size": 27.0}, "RPBE against PBEsol": {"on_each_member's_sign": {"agree": 3, "disagree": 0}, "on_each_pair's_order": {"agree": 3, "disagree": 0}, "mean_difference": -0.0657, "mean_absolute_difference_as_percent_of_the_mean_size": 7.1, "mean_absolute_difference_in_changes_between_members_as_percent_of_their_mean_size": 0.1}}}, {"quantity": "adsorption energy, in eV", "methods_and_checks": ["Plane-wave PAW in the DFT code. Sites and paths were searched on a learned potential that was corrected to each member's first method, and were converged in every semilocal one, while any hybrid's values are single points. An adsorption energy is from the clean slab and the free atom, and is negative where the atom binds. Against 26 measured adsorption energies of metal atoms, nearly all on metals, r²SCAN+rVV10's median error is 26% (0.53 eV; always guessing the measured median gives 15%), and it binds too strongly in 21. That misses our mark of 10%."], "members": [{"member": "Al", "r²SCAN+rVV10": -2.761, "PBEsol": -2.882, "RPBE": -2.321}, {"member": "Co", "note": "Its own record lists a doubt, and the adatom is only metastable on the surface. A rearranged structure has an adsorption energy of -4.43 eV in r²SCAN+rVV10.", "r²SCAN+rVV10": -3.23, "PBEsol": -4.437, "RPBE": -3.182}, {"member": "Cu", "note": "Its own record lists a doubt, and the adatom is only metastable on the surface. A rearranged structure has an adsorption energy of -3.27 eV in r²SCAN+rVV10.", "r²SCAN+rVV10": -3.084, "PBEsol": -3.171, "RPBE": -2.448}, {"member": "Mo", "r²SCAN+rVV10": -2.728, "PBEsol": -4.046, "RPBE": -2.973}, {"member": "W", "note": "Its own record lists a doubt, and the adatom is only metastable on the surface. A rearranged structure has an adsorption energy of -6.80 eV in r²SCAN+rVV10.", "r²SCAN+rVV10": -4.054, "PBEsol": -5.152, "RPBE": -4.047}], "agreement": {"margin": 0.02, "all methods": {"on_each_member's_sign": {"agree": 5, "disagree": 0}, "on_each_pair's_order": {"agree": 8, "disagree": 2}}, "PBEsol against r²SCAN+rVV10": {"on_each_member's_sign": {"agree": 5, "disagree": 0}, "on_each_pair's_order": {"agree": 8, "disagree": 2}, "mean_difference": -0.766, "mean_absolute_difference_as_percent_of_the_mean_size": 24.2, "mean_absolute_difference_in_changes_between_members_as_percent_of_their_mean_size": 113.7}, "RPBE against r²SCAN+rVV10": {"on_each_member's_sign": {"agree": 5, "disagree": 0}, "on_each_pair's_order": {"agree": 8, "disagree": 2}, "mean_difference": 0.177, "mean_absolute_difference_as_percent_of_the_mean_size": 8.7, "mean_absolute_difference_in_changes_between_members_as_percent_of_their_mean_size": 70.3}}}]}